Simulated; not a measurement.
{"step": "N2H4* + O* → NH2NH* + OH*", "face": "Ru(10-15)", "about": "Part of a network of reactions for the thermal atomic layer deposition of Ru on itself. The slab was cut from the crystal at rev-vdW-DF2's lattice (a = 2.711, c = 4.276 Å), and is 7.2 Å thick, with its lowest 50% of atoms held. It has narrow (0001) terraces, between steps of both close-packed sorts. In rev-vdW-DF2's tests of this slab with Cl, CO and an adatom, a finer k-mesh than the energies' moved an energy of adsorption by up to 0.01 eV (0.6%), a wider cell (where the site was the same) by 0.01 eV (0.6%), and more held layers by 0.13 eV (7.0%), where the percentages are of those energies' mean size.", "method": "Plane-wave PAW DFT in our DFT code. rev-vdW-DF2 made the structures and vibrations, from starts that learned potentials proposed, and r²SCAN+rVV10, optB88-vdW and RPBE are single points on those structures. optB88-vdW is close kin to rev-vdW-DF2, so their agreement shows little, and RPBE has no dispersion, so it binds large fragments too weakly. A star marks what is adsorbed. Each fragment is alone in its cell on a clean face, where a film that grows is crowded and rough. Energies are electronic, with no zero-point energy unless they say so. The slab is Ru80, with its lowest 40 atoms held, in a cell of 1.35 nm² by 22.5 Å, with a dipole correction. Its k-mesh is 2×2 shifted for structures and 3×3 for energies, which are extrapolated from a Gaussian smearing of 0.2 eV. Each energy had a search for lower electronic states. rev-vdW-DF2's also tested for a magnet, and the other methods have spin only where it found one. Wavenumbers are with the slab held still, so by the reduced mass the stretch of a bond to one of its atoms is too low, by up to about half where that atom is much the lighter. Reactants and products are each at their lowest found, and apart, from runs that aren't among those timed here. Atoms count as bonded within 1.22 times the sum of their covalent radii plus 0.1 Å, and hollows of different stacking aren't told apart.", "search": "The learned potential PET-MAD began 18 scans and 40 guesses with the bonds half made, and refined the lowest, which it also tried at 24 other places. Another learned potential climbed from 32 copies of the lowest tops. DFT tried 2 of the lowest paths, and a lower one may exist. Moves between sites and conformers are taken to be faster than the step. One calculator jumped between all these structures, which is the likely cause of any warning on its trajectory's energy.", "known_errors": ["Against 15 barriers of small molecules on Ru, Rh, Ir and NiAl, derived from measurements (three are those of functionals that match molecular beams, one of them RPBE), the mean absolute error was 0.41 eV (46% of the mean size) in rev-vdW-DF2, 0.50 (55%) in r²SCAN+rVV10, 0.35 (39%) in optB88-vdW and 0.16 (18%) in RPBE. On average rev-vdW-DF2 put the 7 from the gas 0.56 eV (77%) too low, the 5 splittings on the surface 0.29 eV (31%) too low and the 3 recombinations 0.28 eV (22%) too high. In rev-vdW-DF2, 29 differences between them of over 0.2 eV (0.87 on average) were 58% off, and 86% had the right sign. So rev-vdW-DF2 missed our pass mark (0.2 eV and 25%, with differences under 50% off and 85% right in sign). RPBE met it. Trends between faces are barely tested. No measured case had a halogen, a precursor or a large ligand, or was on Mo or a silicide.", "A random 162 steps were searched again on PET-MAD alone, about three times as hard and from another seed. In rev-vdW-DF2 its top was over 0.1 eV lower (about 14% of a typical barrier) in 24, and that much higher in 11. Only 10 of the lower ones were converged saddles that lead to the products, and those were at most 0.5 eV lower.", "As a test of the program alone, VASP made r²SCAN+rVV10 single points on the same structures for 1099 steps of smaller fragments without spin. Its barriers differed from our DFT code's by a mean 0.004 eV (0.6% of their mean size), and by at most 0.03."], "outcome": "The top is a saddle that was converged on DFT's forces, with a negative curvature along its mode. DFT relaxations from its two sides gave the structures before and after it. Those could stop at 0.05 eV/Å, so either may be a shelf and no true minimum.", "top_above_the_reactants_eV": {"rev-vdW-DF2": 0.69, "r²SCAN+rVV10": 0.76, "optB88-vdW": 0.67, "RPBE": 0.89, "range": "0.22 eV, 29% of their mean size (0.09 eV without RPBE)"}, "reaction_energy_eV": {"rev-vdW-DF2": -0.16, "r²SCAN+rVV10": -0.18, "optB88-vdW": -0.14, "RPBE": -0.07, "range": "0.11 eV, 80% of their mean size (0.04 eV without RPBE)", "signs": "agree"}, "rates": {"about": "By transition-state theory, at kT/h over the highest in free energy of the top and the two sides, with no tunnelling, diffusion or count of equivalent paths. Where two fragments meet, a constant is per site, and is to be multiplied by both coverages. The adsorbate's atoms vibrate harmonically on a rigid slab, with imaginary modes and those under 50 cm⁻¹ raised to that, which understates the entropy of what is loosely bound.", "°C": [200, 300, 400], "forward": {"rev-vdW-DF2_zero_point_change_to_the_top_eV": -0.14, "rev-vdW-DF2_prefactor_over_the_top_at_300_°C_per_s": "1.5e+12", "log10_rate_constant_per_s": {"rev-vdW-DF2": [6.3, 7.3, 8.1], "r²SCAN+rVV10": [5.5, 6.7, 7.5], "optB88-vdW": [6.5, 7.5, 8.2], "RPBE": [4.2, 5.6, 6.6], "range": [2.3, 1.9, 1.6], "range_without_RPBE": [1.0, 0.8, 0.7]}}, "backward": {"rev-vdW-DF2_zero_point_change_to_the_top_eV": -0.11, "rev-vdW-DF2_prefactor_over_the_top_at_300_°C_per_s": "3.1e+12", "log10_rate_constant_per_s": {"rev-vdW-DF2": [4.6, 6.0, 6.9], "r²SCAN+rVV10": [3.6, 5.1, 6.2], "optB88-vdW": [5.0, 6.3, 7.2], "RPBE": [3.4, 5.0, 6.1], "range": [1.6, 1.3, 1.1], "range_without_RPBE": [1.4, 1.2, 1.0]}}}, "in_rev-vdW-DF2": {"apart": {"N2H4*": "N to 1 Ru (×2)", "O*": "O to 2 Ru", "NH2NH*": "N to 2 Ru; N to 1 Ru", "OH*": "O to 2 Ru"}, "along_the_path": {"before": {"eV_against_the_top_on_the_structures_mesh": -0.26, "parting_N4–H5_Å": 1.05, "forming_H5–O7_Å": 1.81, "bonded": "N to 1 Ru (×2); O to 2 Ru"}, "top": {"eV_against_the_top_on_the_structures_mesh": 0.0, "parting_N4–H5_Å": 1.41, "forming_H5–O7_Å": 1.15, "bonded": "N to 1 Ru (×2); O to 2 Ru"}, "after": {"eV_against_the_top_on_the_structures_mesh": -0.03, "parting_N4–H5_Å": 1.73, "forming_H5–O7_Å": 1.03, "bonded": "N to 1 Ru (×2); O to 2 Ru"}}, "at_the_top": {"bonds_to_the_slab_Å": {"N1–Ru(s)": [2.19], "N4–Ru(s)": [2.13], "O7–Ru(s)": [2.02, 2.06]}, "own_bonds_Å": {"N1–H2": 1.03, "N1–H3": 1.03, "N1–N4": 1.47, "N4–H6": 1.03, "H5–O7": 1.15}, "bader_charge_e": -0.76, "bader_charges_e": {"N1": -0.7, "H2": 0.37, "H3": 0.38, "N4": -0.71, "H5": 0.56, "H6": 0.35, "O7": -1.02}, "work_function_eV": {"clean": 4.87, "with_it": 4.44}, "d_band_centre_of_the_bonded_atoms_when_clean_eV": -1.43, "largest_move_of_a_slab_atom_Å": 0.1, "wavenumbers_cm-1": "676i 151 188 206 280 347 429 503 543 677 726 864 1070 1147 1254 1343 1413 1540 3228 3321 3360", "structure_Å": "N1 0.00 0.00 1.19; H2 -0.61 0.21 1.99; H3 0.89 0.51 1.30; N4 0.29 -1.44 1.10; H5 1.69 -1.63 1.13; H6 -0.15 -1.90 1.91; O7 2.83 -1.66 1.12; Ru(s) -0.93 0.56 -0.71; Ru(s) -0.62 -2.08 -0.72; Ru(s) 3.68 -0.29 -0.10; Ru(s) 3.93 -2.93 -0.09"}}, "run_times": ["a search for a fragment's poses with the learned potential PET-MAD (86 atoms): 300 s on 16 vCPUs (Intel Xeon).", "a search for a step's saddles with the learned potential PET-MAD (87 atoms): 517 s on 16 vCPUs (AMD EPYC).", "rev-vdW-DF2 search for a saddle and its ends in our DFT code, with the learned potential PET-MAD choosing the steps (87 atoms): 686 s on 16 vCPUs (Intel Xeon).", "rev-vdW-DF2 relaxation of a slab in our DFT code (80 atoms): 45 s on 16 vCPUs (AMD EPYC).", "rev-vdW-DF2 single point on a slab in our DFT code, with a search for lower electronic states, 3 runs (80 to 87 atoms): 29 to 1,551 s each on 16 vCPUs (AMD EPYC, Intel Xeon).", "r²SCAN+rVV10 single point on a slab in our DFT code, with a search for lower electronic states, 2 runs (80 to 87 atoms): 156 to 309 s each on 16 vCPUs (AMD EPYC, Intel Xeon).", "optB88-vdW single point on a slab in our DFT code, with a search for lower electronic states, 2 runs (80 to 87 atoms): 54 to 162 s each on 16 vCPUs (AMD EPYC, Intel Xeon).", "RPBE single point on a slab in our DFT code, with a search for lower electronic states, 2 runs (80 to 87 atoms): 37 to 61 s each on 16 vCPUs (AMD EPYC, Intel Xeon).", "searches for saddles and their ends with a learned potential, and not DFT (87 atoms): 35 s on one shared H100.", "rev-vdW-DF2 force constants of an adsorbate by finite differences in our DFT code, 2 runs (87 atoms): 357 to 1,397 s each on 16 vCPUs (AMD EPYC, Intel Xeon)."]}